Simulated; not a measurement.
{"formula": "K2Mn2C12O12·2H2O", "space_group": "P2_1/c", "property": "Bader charges", "method": {"name": "r²SCAN+rVV10, with Bader's analysis of the density", "program": "our DFT code", "known_error": "In our tests on over 100 crystals, our DFT code's and VASP's mean charges of an element differed by 0.01 e in the median, and by about 0.3 e at most, in perchlorates, where our DFT code's match a calculation with all the electrons."}, "notes": ["Sites are numbered by element in the order of the structure's list, and are given only where an element's atoms differ by 0.05 e or more.", "A Bader charge is not an oxidation state: in a salt it's usually smaller, and in an alloy it also counts how the atoms share the space.", "Our own script averages the atoms' charges, and gives any maximum of the density on a bond between two like atoms of a non-metal or metalloid to those atoms.", "The remaining notes are on the crystal's structure and ground state.", "Without a U, the gap in r²SCAN+rVV10 of a compound with moments on an open d shell can be several times too narrow.", "r²SCAN+rVV10 can choose the wrong magnetic order, or give one to a crystal that really has none."], "caution": "The crystal's structure or ground state is in some doubt; see the notes after the results.", "values": {"mean_charges_e": {"K": 0.89, "Mn": 1.61, "H": 0.62, "C": 0.87, "O": -1.28}, "charges_of_unlike_sites_e": {"C1": -0.04, "C2": 1.78, "C3": -0.02, "C4": 0.01, "C5": 1.76, "C6": 1.74, "O1": -1.28, "O2": -1.3, "O3": -1.29, "O4": -1.28, "O5": -1.29, "O6": -1.23, "O7": -1.29}, "mean_basin_volumes_Å3": {"K": 19.9, "Mn": 9.9, "H": 2.3, "C": 6.7, "O": 15.7}}, "structure": {"cell": {"a": 8.35, "b": 10.812, "c": 9.304, "beta": 118.47}, "sites": [["K", "4e", 0.1154, 0.1747, 0.1237], ["Mn", "4e", 0.4162, 0.5966, 0.6825], ["H", "4e", 0.4156, 0.2478, 0.0244], ["H", "4e", 0.3719, 0.1134, 0.4795], ["C", "4e", 0.0531, 0.5618, 0.9001], ["C", "4e", 0.1166, 0.6166, 0.7874], ["C", "4e", 0.121, 0.0107, 0.6684], ["C", "4e", 0.173, 0.5537, 0.0675], ["C", "4e", 0.2438, 0.0313, 0.8487], ["C", "4e", 0.3444, 0.6287, 0.1328], ["O", "4e", 0.0359, 0.7066, 0.7003], ["O", "4e", 0.2477, 0.5555, 0.7876], ["O", "4e", 0.2047, 0.5222, 0.4478], ["O", "4e", 0.3244, 0.7346, 0.0703], ["O", "4e", 0.373, 0.1073, 0.8872], ["O", "4e", 0.3877, 0.1744, 0.5617], ["O", "4e", 0.4937, 0.5873, 0.2424]], "relaxed_in": "r²SCAN+rVV10", "starting_structure": "a calculated one from the Materials Cloud three-dimensional crystals database, as copied in the data set Massive Atomic Diversity"}, "ground_state": {"method": "r²SCAN+rVV10", "program": "our DFT code", "energy_above_hull_meV_per_atom": 127, "magnetic_order": "antiferromagnetic"}, "notes_on_the_results": {"notes": ["The remaining notes are on the crystal's structure and ground state.", "The crystal's relaxation moved far from the starting structure."]}, "run_times": {"this_property": ["Our DFT code, r²SCAN+rVV10 single point with Bader charges (68 atoms, 60 k-points, spin-polarised): 2.3 min on 16 vCPUs (AMD EPYC)."]}}